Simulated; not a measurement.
{"formula": "Ti4WIr3", "space_group": "P4/mmm", "property": "Bader charges", "method": {"name": "r²SCAN, with Bader's analysis of the density", "program": "our DFT code", "known_error": "In our tests on over 100 crystals, our DFT code's and VASP's mean charges of an element differed by 0.01 e in the median, and by about 0.3 e at most, in perchlorates, where our DFT code's match a calculation with all the electrons."}, "notes": ["Sites are numbered by element in the order of the structure's list, and are given only where an element's atoms differ by 0.05 e or more.", "A Bader charge is not an oxidation state: in a salt it's usually smaller, and in an alloy it also counts how the atoms share the space.", "Our own script averages the atoms' charges, and gives any maximum of the density on a bond between two like atoms of a non-metal or metalloid to those atoms.", "Electrons between the atoms, as in an electride, count as an atom's unless the density has a maximum there.", "The values leave out spin–orbit coupling."], "caution": "The crystal's structure or ground state is in some doubt; see the notes after the results.", "values": {"mean_charges_e": {"Ti": 1.46, "W": -1.09, "Ir": -1.58}, "charges_of_unlike_sites_e": {"Ti1": 1.34, "Ti2": 1.58, "Ir1": -1.54, "Ir2": -1.6}, "mean_basin_volumes_Å3": {"Ti": 9.1, "W": 20.6, "Ir": 21.3}}, "structure": {"cell": {"a": 3.137, "c": 12.281}, "sites": [["Ti", "2g", 0, 0, 0.124], ["Ti", "2g", 0, 0, 0.3751], ["W", "1c", 0.5, 0.5, 0], ["Ir", "1d", 0.5, 0.5, 0.5], ["Ir", "2h", 0.5, 0.5, 0.2564]], "relaxed_in": "r²SCAN", "starting_structure": "a guess, made by putting other elements into a known structure and scaling its cell"}, "ground_state": {"method": "r²SCAN", "program": "our DFT code", "energy_above_hull_meV_per_atom": 74, "magnetic_order": "none"}, "notes_on_the_results": {"notes": ["The remaining notes are on the crystal's structure and ground state.", "The crystal lies 74 meV per atom above another structure of this formula, one from Alexandria in space group I4/mmm."]}, "run_times": {"this_property": ["Our DFT code, r²SCAN single point with Bader charges (8 atoms, 726 k-points): 36 s on 4 vCPUs (Intel Xeon)."]}}